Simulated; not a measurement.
{"series": "Guests making the same hops into vacancies of amorphous W₂N, in which only the guest changes", "guest": "Cu", "host": "amorphous W₂N", "what": "One Cu atom on a site of W, hopping into a vacancy of that site's element beside it. A real glass needn't diffuse by vacancies, which can close up, above all when it's warm.", "method": "Plane-wave PAW DFT in our DFT code, in neutral cells at the host's own lattice, with a Gaussian smearing of 0.1 eV and no vibrational terms. r²SCAN relaxed the atoms to about 0.025 eV/Å, and ran climbing-image elastic bands to 0.06, at the one k-point (¼, ¼, ¼) and without the program's default test that a top has only one unstable direction. Its energies are single points with a search for lower electronic states, on a shifted 2×2×2 mesh, with a smooth cutoff centred on 510 eV, and are extrapolated to no smearing. PBEsol and RPBE have the same structures, scaled to the host's volume in that functional, with no relaxation or search of their own, so a very low barrier can come out negative. They start from r²SCAN's state, or for a foreign guest from V to Ni afresh, with a moment on it.", "search": "The learned potential PET-MAD-S 1.6 tried 24 random vacancies, each with up to three of its nearest like atoms. 23 stayed open at both ends of a hop with a barrier, and each took its easiest such hop. r²SCAN ran 12 of them for the host's own atom, and these are among those that it confirmed. So they aren't a fair sample of all its sites, and probably favour that atom over a guest. A guest starts from that atom's band. The potential also relaxed three bowed paths for it, and r²SCAN ran the lowest that went another way, if that was about as low. Other neighbours' hops, and the vacancy's way back round the guest, weren't tried.", "definitions": "The substitution energy is that of exchanging a host atom for the guest, with both elements as reservoirs. It and the binding count from any lower state to which the host relaxed once its atom was put back (host_settled_by_eV). A vacancy's formation energy is against its own element too. The binding is positive where the guest makes the vacancy cheaper to form. The barrier is the path's top over its start. The activation over the host's own atom is the guest's barrier, less that atom's on the same hop and less the binding. An element's reference is its crystal, relaxed in each functional: face-centred cubic Cu; body-centred cubic W. A rate is (kT/h) exp(−barrier/kT), with that prefactor assumed, for a guest that is already at the start. It ignores the hop back, and so is no rate of diffusion. Neighbours lie within 0.45 Å of the sum of the two covalent radii. Charges and volumes are Bader's, and are null where the program warned of unstable basins at or beside the guest, and for Be, whose charges proved erratic. Moments are Hirshfeld's, and in a host that is otherwise no magnet a small one on the cell alone may be an artefact. atoms_near lists those within 3.6 Å of the guest, by their x, y and z from it in Å. band is at the one k-point, and gives each image's distance of the guest from its start in Å, and its energy in eV. Of the other bands, an unfinished one was usually stopped as too high, so its top is no saddle, and one to no well ends under 0.05 eV below its top. band's_warnings are the program's own codes. estimated_change_at_a_relaxed_volume_eV comes from the pressures and the bulk modulus, and isn't included in any value.", "lab_check": "This sort of host hasn't been checked. In metallic glasses, changes between guests in the main method's mean activation over the host's own atom missed those in measured activation energies of diffusion by 105% of their size.", "known_errors": "Sites differ, and one guest's barriers in one host scatter by a median 60% of their mean. A missed path leaves a barrier too high. Twice as many bowed paths from another seed moved 48 barriers by a mean of 0.000 eV (0.0% of their mean size). Going from the one k-point to the mesh moved 1309 barriers of voids and vacancies by a mean of 0.05 eV (5% of their mean size), and a 3×3×3 mesh then moved 16 voids' barriers by a mean of 0.02 eV (1% of their mean size). VASP's r²SCAN, on the same structures, differed from 23 barriers by a mean of 0.005 eV (0.5% of their mean size). The test of a top's order left 13 voids' barriers unchanged, 12 of them in metallic glasses. Three more, in trial cells of nitrides, gave no comparison, as the repeat found a lower start. No larger cell was tried.", "the_host": {"cells": "3 periodic cells with no surface, chosen from four or five for a low energy and no strong Bragg peak, though so small a cell can be partly ordered or demixed. Learned potentials quenched them from the melt (PET-MAD-S 1.6 at about 300 K/ps), with springs to keep hot anions from pairing. The learned PET-MAD-S 1.6 annealed each briefly and kept whichever of 520 or more local disturbances, swaps of unlike atoms among them, lowered it, and r²SCAN relaxed it to about zero stress. Such a glass can still settle further, and a deposited film can be more porous, less pure or crystalline.", "atoms_in_a_cell": {"N": 36, "W": 72}, "in_r²SCAN_without_spin": {"density_g_cm3": 16.05, "one_cell's_rough_bulk_modulus_GPa": 280, "states_at_the_Fermi_level_per_eV_and_atom": 0.44, "mean_Bader_charges_e": {"N": -1.51, "W": 0.76}}}, "over_the_hops": {"on_W_sites": {"substitution_energy_eV": {"count": 4, "mean": {"r²SCAN": 0.37, "PBEsol": 0.46, "RPBE": 0.37}, "r²SCAN's_range": [0.09, 0.61], "r²SCAN's_standard_error": 0.13, "methods'_agreement_beyond_0.05_eV": {"on_each_member's_sign": {"agree": 4, "disagree": 0}, "on_each_pair's_order": {"agree": 5, "disagree": 0, "too_close_to_tell": 1}}}, "binding_to_the_vacancy_eV": {"count": 3, "mean": {"r²SCAN": -0.15, "PBEsol": -0.13, "RPBE": -0.1}, "r²SCAN's_range": [-0.48, 0.14], "r²SCAN's_standard_error": 0.18, "methods'_agreement_beyond_0.05_eV": {"on_each_member's_sign": {"agree": 3, "disagree": 0}, "on_each_pair's_order": {"agree": 3, "disagree": 0}}}, "barrier_eV": {"count": 2, "mean": {"r²SCAN": 0.37, "PBEsol": 0.34, "RPBE": 0.31}, "r²SCAN's_range": [0.13, 0.62], "methods'_agreement_beyond_0.05_eV": {"on_each_member's_sign": {"agree": 2, "disagree": 0}, "on_each_pair's_order": {"agree": 1, "disagree": 0}}}, "activation_over_the_host's_own_atom_eV": {"count": 2, "mean": {"r²SCAN": -0.87, "PBEsol": -0.76, "RPBE": -0.89}, "r²SCAN's_range": [-1.07, -0.67], "r²SCAN's_standard_error": 0.2, "methods'_agreement_beyond_0.05_eV": {"on_each_member's_sign": {"agree": 2, "disagree": 0}, "on_each_pair's_order": {"agree": 1, "disagree": 0}}}}}, "hops": [{"hop": 1, "cell": 1, "between_sites_of": "W", "barrier_eV": {"r²SCAN": 0.13, "PBEsol": 0.13, "RPBE": 0.1}, "end_over_start_eV": {"r²SCAN": -0.19, "PBEsol": -0.18, "RPBE": -0.13}, "substitution_energy_eV": {"r²SCAN": 0.09, "PBEsol": 0.09, "RPBE": 0.08}, "binding_to_the_vacancy_eV": {"r²SCAN": -0.48, "PBEsol": -0.47, "RPBE": -0.4}, "activation_over_the_host's_own_atom_eV": {"r²SCAN": -0.67, "PBEsol": -0.55, "RPBE": -0.73}, "barrier_of_the_host's_own_atom_eV": {"r²SCAN": 1.27, "PBEsol": 1.15, "RPBE": 1.23}, "vacancy's_formation_energy_with_no_guest_eV": {"r²SCAN": 0.19, "PBEsol": 0.34, "RPBE": 0.08}, "barrier_in_VASP_on_the_same_structures_eV": {"r²SCAN": 0.13}, "log10_of_the_hop's_rate_per_s": {"100 °C": {"r²SCAN": 11.2, "PBEsol": 11.1, "RPBE": 11.5, "spread": 0.4}, "400 °C": {"r²SCAN": 12.2, "PBEsol": 12.2, "RPBE": 12.4, "spread": 0.2}}, "in_r²SCAN": {"with_no_vacancy": {"distance_from_the_site_Å": 0.7, "neighbours": {"W": {"count": 10, "shortest_Å": 2.53, "mean_Å": 2.75}}, "charge_e": -0.35, "volume_Å³": 12.0, "moment_μB": 0.0}, "at_the_start": {"neighbours": {"N": {"count": 1, "shortest_Å": 2.27, "mean_Å": 2.27}, "W": {"count": 9, "shortest_Å": 2.59, "mean_Å": 2.85}}, "charge_e": -0.08, "volume_Å³": 13.3, "moment_μB": 0.0, "atoms_near": "N -0.52 1.20 1.86; N -0.60 -0.47 -2.38; W -1.87 1.08 -1.42; W 0.37 -0.55 2.52; W 0.93 -1.71 -1.74; W 2.49 0.60 -0.63; W 1.31 2.10 1.43; W 0.61 2.60 -1.06; W 1.58 -2.43 1.08; W -2.45 0.39 1.89; N -1.57 -1.36 2.40; W -1.34 2.84 0.83; W -2.10 -1.86 -2.06; W 0.99 0.63 -3.30"}, "at_the_top": {"neighbours": {"N": {"count": 1, "shortest_Å": 2.34, "mean_Å": 2.34}, "W": {"count": 8, "shortest_Å": 2.54, "mean_Å": 2.85}}, "charge_e": -0.09, "volume_Å³": 14.0, "moment_μB": 0.0, "atoms_near": "N -0.18 0.05 -2.33; W 1.34 -1.24 -1.77; N -0.15 1.77 1.87; W 0.78 0.02 2.47; W -1.48 1.65 -1.37; N -1.17 -0.83 2.44; W -2.04 0.91 1.87; W 1.96 -1.92 1.09; W -1.69 -1.32 -2.04; W 2.77 1.04 -0.58; W 0.05 -3.19 -0.65; N -1.96 -2.72 -0.66; W 0.99 3.11 -1.04; W 1.68 2.63 1.44"}, "moving_most_across_the_top": "the guest", "at_the_end": {"neighbours": {"N": {"count": 1, "shortest_Å": 2.11, "mean_Å": 2.11}, "W": {"count": 8, "shortest_Å": 2.66, "mean_Å": 2.81}}, "charge_e": -0.06, "volume_Å³": 14.3, "moment_μB": 0.0}, "jump_Å": 1.62, "neighbours_left_behind": 5, "other_atoms_that_moved_over_1_Å": [], "band": [[0.0, 0.0], [0.3, 0.05], [0.6, 0.11], [0.8, 0.1], [1.1, -0.03], [1.4, -0.14], [1.6, -0.18]], "moved_with_spin": false, "rise_in_the_cell's_pressure_from_start_to_top_GPa": -0.06, "estimated_change_at_a_relaxed_volume_eV": {"barrier": -0.01}}}, {"hop": 2, "cell": 1, "between_sites_of": "W", "barrier_eV": {"r²SCAN": 0.62, "PBEsol": 0.55, "RPBE": 0.52}, "end_over_start_eV": {"r²SCAN": 0.56, "PBEsol": 0.47, "RPBE": 0.47}, "substitution_energy_eV": {"r²SCAN": 0.61, "PBEsol": 0.61, "RPBE": 0.59}, "binding_to_the_vacancy_eV": {"r²SCAN": -0.1, "PBEsol": -0.08, "RPBE": -0.05}, "activation_over_the_host's_own_atom_eV": {"r²SCAN": -1.07, "PBEsol": -0.98, "RPBE": -1.05}, "barrier_of_the_host's_own_atom_eV": {"r²SCAN": 1.78, "PBEsol": 1.6, "RPBE": 1.62}, "vacancy's_formation_energy_with_no_guest_eV": {"r²SCAN": 1.09, "PBEsol": 1.42, "RPBE": 1.06}, "log10_of_the_hop's_rate_per_s": {"100 °C": {"r²SCAN": 4.6, "PBEsol": 5.5, "RPBE": 5.9, "spread": 1.3}, "400 °C": {"r²SCAN": 8.5, "PBEsol": 9.0, "RPBE": 9.2, "spread": 0.7}}, "in_r²SCAN": {"with_no_vacancy": {"distance_from_the_site_Å": 0.1, "neighbours": {"W": {"count": 11, "shortest_Å": 2.55, "mean_Å": 2.81}}, "charge_e": -0.35, "volume_Å³": 12.7, "moment_μB": 0.0}, "at_the_start": {"neighbours": {"W": {"count": 11, "shortest_Å": 2.53, "mean_Å": 2.89}}, "charge_e": -0.34, "volume_Å³": 14.1, "moment_μB": 0.0, "atoms_near": "W -1.74 1.55 0.98; W 1.94 -1.04 -1.29; W 0.66 -2.28 1.33; W -2.16 -1.35 1.00; W 2.36 0.39 1.41; W -0.46 -0.14 2.81; W 0.73 1.29 -2.49; W -0.39 -2.65 -1.13; W 0.62 2.31 2.05; W 0.11 3.25 -0.43; W -0.81 -0.72 -3.17; N 1.93 2.56 -1.16; N -1.02 -2.21 2.53"}, "at_the_top": {"neighbours": {"W": {"count": 8, "shortest_Å": 2.5, "mean_Å": 2.84}}, "charge_e": -0.19, "volume_Å³": 14.4, "moment_μB": 0.0, "atoms_near": "W -0.15 1.25 2.16; W 0.63 -1.10 -2.19; W 2.15 0.97 -1.39; W -0.66 -1.64 2.11; W -1.59 -2.23 -0.39; W -2.64 0.43 1.34; N -3.01 -0.08 -0.63; N -1.37 2.48 -1.33; W 1.04 -3.01 -0.03; W -2.14 -0.57 -2.33; W 1.56 2.94 0.69; N -2.60 -1.71 1.38; W -1.44 3.06 0.61; W 3.22 -1.30 -0.17"}, "moving_most_across_the_top": "the guest", "at_the_end": {"neighbours": {"W": {"count": 10, "shortest_Å": 2.52, "mean_Å": 2.92}}, "charge_e": -0.13, "volume_Å³": 13.9, "moment_μB": 0.0}, "jump_Å": 2.28, "neighbours_left_behind": 6, "other_atoms_that_moved_over_1_Å": [], "band": [[0.0, 0.0], [0.3, 0.04], [0.8, 0.09], [1.1, 0.22], [1.5, 0.49], [1.9, 0.61], [2.3, 0.55]], "moved_with_spin": false, "rise_in_the_cell's_pressure_from_start_to_top_GPa": -0.1, "estimated_change_at_a_relaxed_volume_eV": {"barrier": -0.01}}}, {"hop": 3, "cell": 2, "between_sites_of": "W", "no_barrier": "From both sites the guest relaxed to within 1 Å of one place, so it makes no hop between them.", "substitution_energy_eV": {"r²SCAN": 0.58, "PBEsol": 0.76, "RPBE": 0.56}, "binding_to_the_vacancy_eV": {"r²SCAN": 0.14, "PBEsol": 0.16, "RPBE": 0.15}, "barrier_of_the_host's_own_atom_eV": {"r²SCAN": 2.74, "PBEsol": 2.79, "RPBE": 2.66}, "vacancy's_formation_energy_with_no_guest_eV": {"PBEsol": 0.62, "RPBE": 0.01}, "in_r²SCAN": {"with_no_vacancy": {"distance_from_the_site_Å": 0.7, "neighbours": {"N": {"count": 1, "shortest_Å": 2.02, "mean_Å": 2.02}, "W": {"count": 11, "shortest_Å": 2.61, "mean_Å": 2.91}}, "charge_e": -0.1, "volume_Å³": 12.7, "moment_μB": 0.0}, "at_the_start": {"neighbours": {"N": {"count": 1, "shortest_Å": 2.02, "mean_Å": 2.02}, "W": {"count": 10, "shortest_Å": 2.63, "mean_Å": 2.87}}, "charge_e": -0.12, "volume_Å³": 13.4, "moment_μB": 0.0, "atoms_near": "N -1.04 0.13 -1.72; W 1.94 0.87 1.55; W 1.22 -1.88 1.47; W -0.49 2.21 1.44; W 2.33 -1.02 -0.89; W -1.76 1.82 -0.99; W -0.26 -1.58 -2.28; W 1.18 2.52 -0.80; N -0.51 -1.65 2.47; W 0.61 0.97 -2.90; W -0.07 0.16 3.22; W -2.80 0.20 1.66; N 1.75 -2.95 -0.18"}}}, {"hop": 4, "cell": 3, "between_sites_of": "W", "no_barrier": "The guest hardly rests at its start, as its path rises by under 0.05 eV, on the band or in the single points.", "no_binding": "The guest's places with and without the vacancy are 1.2 Å apart, so the difference between two sites might count as binding.", "substitution_energy_eV": {"r²SCAN": 0.21, "PBEsol": 0.36, "RPBE": 0.26}, "barrier_of_the_host's_own_atom_eV": {"r²SCAN": 0.93, "PBEsol": 0.78, "RPBE": 0.89}, "vacancy's_formation_energy_with_no_guest_eV": {"PBEsol": 1.9, "RPBE": 1.42}, "in_r²SCAN": {"with_no_vacancy": {"distance_from_the_site_Å": 0.1, "neighbours": {"W": {"count": 11, "shortest_Å": 2.6, "mean_Å": 2.82}}, "charge_e": -0.37, "volume_Å³": 13.1, "moment_μB": 0.0}, "at_the_start": {"neighbours": {"W": {"count": 8, "shortest_Å": 2.59, "mean_Å": 2.69}}, "charge_e": -0.46, "volume_Å³": 14.5, "moment_μB": 0.0, "atoms_near": "W -0.67 -0.92 -2.33; W -0.15 -2.58 0.21; W 1.63 1.98 0.51; W 0.53 1.51 -2.08; W 1.94 -0.94 1.52; W -1.53 -0.75 2.05; W -1.12 1.85 1.83; W 2.83 -0.07 -0.95; N 0.33 3.07 -0.79; N -2.41 2.29 -0.27; N -0.64 -2.82 -1.81"}}}], "run_times": ["r²SCAN relaxations and elastic bands in our DFT code, for a hop into a vacancy, 8 runs (107 atoms): 19 to 108 s each on one H200.", "searches for lower electronic states, and single points in r²SCAN, PBEsol and RPBE, in our DFT code, 15 runs (107 to 108 atoms): 32 to 101 s each on one H200.", "a search for paths on the learned potential PET-MAD-S 1.6, 4 runs (107 atoms): 405 to 684 s each on 4 vCPUs (AMD EPYC, Intel Xeon).", "r²SCAN relaxations in our DFT code, of a guest on the host's site, 4 runs (108 atoms): 14 to 20 s each on one H200.", "r²SCAN relaxation of an element's crystal in our DFT code, 2 runs (1 atoms): 9 s each on 8 vCPUs (AMD EPYC).", "PBEsol relaxation of an element's crystal in our DFT code, 2 runs (1 atoms): 7 s each on 8 vCPUs (AMD EPYC).", "RPBE relaxation of an element's crystal in our DFT code, 2 runs (1 atoms): 8 s each on 8 vCPUs (AMD EPYC)."]}